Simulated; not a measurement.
{"formula": "Cs2LiVO4", "space_group": "Cmc2_1", "property": "lattice thermal conductivity", "of": {"temperature_K": 300}, "method": {"name": "the phonons' Boltzmann equation with three-phonon, four-phonon and isotope scattering, and wave-like tunnelling between branches, on forces from r²SCAN", "program": "The DFT code, phono3py 4.13 and FourPhonon 1.3, with our own scripts for the force constants", "known_error": "In our test of r²SCAN near 300 K on 7 crystals with such strongly damped phonons, it was typically a factor of 1.4 from the measured value, and mostly too low."}, "notes": ["The conductivity is a mean over directions, for the perfect lattice as it is at 0 K, whether or not that survives to this temperature.", "The force constants were fitted to the forces in 86 randomly displaced supercells, with Born charges found by perturbation theory with r²SCAN.", "The strongest bonds set the cubic forces' share, which says little of a loosely held atom.", "The carriers' medians are weighted by the heat that each mode carries, and that of the free path needn't be the product of the other two. These medians follow whichever modes still carry the heat, so more scattering can raise them.", "The carriers' speed along a direction is only its part that way, and the figures that name no direction are of the mean.", "Branches are counted from the lowest at each wavevector.", "The phonons' mesh has 450 wavevectors, and a listed mode's share of the heat is that of all its equivalent wavevectors together. The modes nearest Γ also stand for the longer waves that the mesh misses, so their shares, and those of the lowest frequencies, depend on the mesh. The four-phonon rates are sampled at random, so the lifetime and share of a mode that is scattered mostly that way can be far off.", "Tunnelling between branches is in the conductivity, and is left out of the shares of the heat and of the medians.", "An element's sites are numbered in the order in which the structure lists them.", "Wavevectors q are in the reciprocal axes of the conventional cell. After ≡ comes the shortest equivalent one.", "The remaining notes are on the crystal's structure and ground state.", "In a chromate or an alkali metal's vanadate, the gap in r²SCAN can be too wide, as four were by 15 to 23% in our tests."], "caution": "Some of these results are doubtful; see the notes after them.", "structure": {"cell": {"a": 6.029, "b": 12.244, "c": 8.2}, "sites": [["Cs", "4a", 0, 0.0704, 0], ["Cs", "4a", 0, 0.3935, 0.1363], ["Li", "4a", 0, 0.2044, 0.4144], ["V", "4a", 0, 0.2999, 0.6961], ["O", "4a", 0, 0.1629, 0.6508], ["O", "4a", 0, 0.3612, 0.5084], ["O", "8b", 0.2344, 0.3356, 0.8021]], "relaxed_in": "r²SCAN", "starting_structure": "a measured one from the Crystallography Open Database"}, "values": {"conductivity_W_per_m_K": 1.0, "conductivity_by_axis_W_per_m_K": {"a": 1.4, "b": 0.69, "c": 0.96}, "isotopically_pure_conductivity_W_per_m_K": 1.0, "conductivity_in_100_nm_grains_W_per_m_K": 0.9, "conductivity_by_axis_within_one_100_nm_grain_W_per_m_K": {"a": 1.3, "b": 0.58, "c": 0.87}, "frequency_below_which_heat_is_carried_in_100_nm_grains_cm-1": {"50%": 36, "90%": 152}, "percent_of_heat_by_the_lowest_three_branches_in_100_nm_grains": 66, "lattice_thermal_diffusivity_mm2_per_s": 0.6, "isochoric_heat_capacity_MJ_per_m3_K": 1.73, "heat_carriers": {"median_free_path_nm": 11, "median_speed_km_per_s": 1.7, "median_lifetime_ps": 5.6, "percent_of_heat_capacity_that_carries_half_the_heat": 1.2}, "heat_carriers_along_the_best_direction": {"median_speed_km_per_s": 1.6, "median_lifetime_ps": 5.5, "percent_of_heat_capacity_that_carries_half_the_heat": 0.95}, "heat_carriers_along_the_worst_direction": {"median_speed_km_per_s": 1.3, "median_lifetime_ps": 8.0, "percent_of_heat_capacity_that_carries_half_the_heat": 0.29}, "frequency_below_which_heat_is_carried_cm-1": {"50%": 33, "90%": 142}, "percent_of_heat_by_frequency_cm-1": {"0 to 50": 72, "50 to 100": 12, "100 to 150": 7, "150 to 200": 3, "200 to 250": 0, "250 to 300": 0, "300 to 350": 1, "over 350": 5}, "percent_of_heat_by_branch": {"1": 26, "2": 22, "3": 22, "4": 3, "5": 2, "6": 1, "7 to 48": 24}, "modes_that_carry_the_most_heat": [{"branch": 3, "at": "q = (1/9, 1/5, 0)", "equivalent_wavevectors": 4, "frequency_cm-1": 29, "speed_km_per_s": 3.5, "lifetime_ps": 14, "percent_of_heat": 3.6}, {"branch": 3, "at": "q = (1/9, 0, 0)", "equivalent_wavevectors": 2, "frequency_cm-1": 27, "speed_km_per_s": 3.9, "lifetime_ps": 17, "percent_of_heat": 3.2}, {"branch": 3, "at": "q = (0, 1/5, 0)", "equivalent_wavevectors": 2, "frequency_cm-1": 18, "speed_km_per_s": 3.2, "lifetime_ps": 30, "percent_of_heat": 3.1}, {"branch": 3, "at": "q = (1/9, 1/5, 1/5)", "equivalent_wavevectors": 8, "frequency_cm-1": 37, "speed_km_per_s": 2.8, "lifetime_ps": 6.9, "percent_of_heat": 2.3}, {"branch": 3, "at": "q = (0, 1/5, 1/5)", "equivalent_wavevectors": 4, "frequency_cm-1": 32, "speed_km_per_s": 3.1, "lifetime_ps": 8.6, "percent_of_heat": 2.2}, {"branch": 2, "at": "q = (1/9, 1/5, 0)", "equivalent_wavevectors": 4, "frequency_cm-1": 18, "speed_km_per_s": 2.2, "lifetime_ps": 21, "percent_of_heat": 2.2}, {"branch": 2, "at": "q = (1/9, 0, 0)", "equivalent_wavevectors": 2, "frequency_cm-1": 11, "speed_km_per_s": 1.7, "lifetime_ps": 52, "percent_of_heat": 1.9}, {"branch": 3, "at": "q = (1/9, 0, 1/5)", "equivalent_wavevectors": 4, "frequency_cm-1": 36, "speed_km_per_s": 3.0, "lifetime_ps": 8.0, "percent_of_heat": 1.9}], "heat_capacity_weighted_anharmonic_linewidth_percent_of_frequency": 5.3, "cubic_forces_at_classical_thermal_displacements_percent_of_harmonic": 17, "four_phonon_percent_of_heat_carrying_phonons_scattering": 17, "tunnelling_percent_of_conductivity": 20}, "ground_state": {"method": "r²SCAN", "program": "dft", "energy_above_hull_meV_per_atom": 0, "magnetic_order": "none"}, "notes_on_the_results": {"notes": ["The conductivity would be 19% higher without four-phonon scattering, and 1% lower in the relaxation-time approximation.", "Our own correction for the longest sound waves, which phono3py's mesh samples poorly, gives 10% of the conductivity.", "The grains' walls are taken to scatter every phonon. The conductivity in grains includes 0.21 W/(m K) of tunnelling, which was calculated again with the walls' scattering added to the modes' widths. The values by axis within one grain include tunnelling.", "Tunnelling isn't calculated again for the mean values without four-phonon scattering and with one isotope of each element, but is held at 0.21 W/(m K).", "By the fitted force constants, the lowest optical mode at Γ is 45 cm⁻¹, moving the atoms mostly along a, with 86% of its kinetic energy on Cs (47% on Cs2 and 39% on Cs1) and 11% on O; and the lowest mode of the waves that double the cell, at the zone-boundary point q = (1, 0, 0) ≡ (0, 1, 0), is 17 cm⁻¹, moving the atoms mostly along c, with 69% of its kinetic energy on Cs (37% on Cs2 and 33% on Cs1), 16% on O and 13% on V. Under 40 cm⁻¹ the fit can be off by tens of cm⁻¹, and can hide a weak instability. A mode can be low because its atoms are heavy, so these shares needn't show which atom is held most loosely.", "At 300 K its phonons are strongly damped. Heat then also shifts their frequencies, which is left out, and can change the value by a third or more.", "A separate calculation of its harmonic spectrum, by frozen waves, found no imaginary mode at its own wavevectors."]}, "run_times": {"this_property": ["Drawing of randomly displaced supercells: 1 s on 4 vCPUs (AMD EPYC).", "r²SCAN single point, 82 runs: from 6 s (80 atoms, 2 k-points) to 19 s (80 atoms, 2×2×2 k-mesh) on 16 vCPUs, summing to 14 min.", "r²SCAN single point, 8 runs: from 14 s to 20 s (both of those: 48 atoms, 4 k-points) on 4 vCPUs (AMD EPYC), summing to 2.2 min.", "r²SCAN DFPT permittivity and Born charges with their ground state (16 atoms, 45 k-points, further k-points of its own for the field's response): 13 s on 16 vCPUs (AMD EPYC).", "phono3py and FourPhonon, phonon Boltzmann transport with three-phonon scattering and randomly sampled four-phonon processes, after a fit of force constants to given forces (16 atoms, 450 three-phonon q-points): 4.6 min on 16 vCPUs (AMD EPYC).", "Together these used 5.2 vCPU-hours."]}}